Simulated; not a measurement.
{"formula": "Ta4V2Si5", "space_group": "Ibam", "property": "Bader charges", "method": {"name": "r²SCAN, with Bader's analysis of the density", "program": "our DFT code", "known_error": "In our tests on over 100 crystals, our DFT code's and VASP's mean charges of an element differed by 0.01 e in the median, and by about 0.3 e at most, in perchlorates, where our DFT code's match a calculation with all the electrons."}, "notes": ["Sites are numbered by element in the order of the structure's list, and are given only where an element's atoms differ by 0.05 e or more.", "A Bader charge is not an oxidation state: in a salt it's usually smaller, and in an alloy it also counts how the atoms share the space.", "Our own script averages the atoms' charges, and gives any maximum of the density on a bond between two like atoms of a non-metal or metalloid to those atoms.", "Electrons between the atoms, as in an electride, count as an atom's unless the density has a maximum there.", "The values leave out spin–orbit coupling."], "structure": {"cell": {"a": 7.825, "b": 16.351, "c": 4.96}, "sites": [["Ta", "8j", 0.1123, 0.1436, 0], ["Ta", "8j", 0.246, 0.4355, 0], ["V", "8g", 0, 0.3088, 0.25], ["Si", "4a", 0, 0, 0.25], ["Si", "8j", 0.0836, 0.5671, 0], ["Si", "8j", 0.2059, 0.7823, 0]], "relaxed_in": "r²SCAN", "starting_structure": "a calculated one from the Alexandria database"}, "values": {"mean_charges_e": {"Ta": 0.89, "V": 0.8, "Si": -1.03}, "charges_of_unlike_sites_e": {"Ta1": 0.96, "Ta2": 0.82, "Si1": -1.04, "Si2": -0.88, "Si3": -1.19}, "mean_basin_volumes_Å3": {"Ta": 14.5, "V": 10.2, "Si": 16.1}}, "ground_state": {"method": "r²SCAN", "program": "our DFT code", "energy_above_hull_meV_per_atom": 12, "magnetic_order": "none"}, "run_times": {"this_property": ["Our DFT code, r²SCAN single point with Bader charges (22 atoms, 320 k-points): 30 s on 16 vCPUs (AMD EPYC)."]}}